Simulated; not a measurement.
{"fragment": "F", "formula": "F", "face": "Mo(321)", "about": "Part of a network of reactions for the thermal atomic layer deposition of Mo on itself. The slab was cut from the crystal at rev-vdW-DF2's lattice (a = 3.149 Å), and is 8.2 Å thick, with its lowest 45% of atoms held. It has narrow (110) terraces, between close-packed steps. In rev-vdW-DF2's tests of this slab with Cl, CO and an adatom, a finer k-mesh than the energies' moved an energy of adsorption by up to 0.02 eV (0.9%), a wider cell (where the site was the same) by 0.010 eV (0.5%), and more held layers by 0.007 eV (0.4%), where the percentages are of those energies' mean size.", "method": "Plane-wave PAW DFT. rev-vdW-DF2 made the structures and vibrations, from starts that learned potentials proposed, and r²SCAN+rVV10, optB88-vdW and RPBE are single points on those structures. optB88-vdW is close kin to rev-vdW-DF2, so their agreement shows little, and RPBE has no dispersion, so it binds large fragments too weakly. A star marks what is adsorbed. Each fragment is alone in its cell on a clean face, where a film that grows is crowded and rough. Energies are electronic, with no zero-point energy unless they say so. The slab is Mo66, with its lowest 30 atoms held, in a cell of 1.11 nm² by 22.5 Å, with a dipole correction. Its k-mesh is 2×2 shifted for structures and 3×3 for energies, which are extrapolated from a Gaussian smearing of 0.2 eV. Each energy had a search for lower electronic states. rev-vdW-DF2's also tested for a magnet, and the other methods have spin only where it found one. Free molecules and solids were relaxed in rev-vdW-DF2 too, in cells and meshes of their own, and each method has one cutoff for them and the slab. Atoms count as bonded within 1.22 times the sum of their covalent radii plus 0.1 Å, and hollows of different stacking aren't told apart. Wavenumbers are with the slab held still, so by the reduced mass the stretch of a bond to one of its atoms is too low, by up to about half where that atom is much the lighter.", "search": "The learned potential PET-MAD relaxed 32 starts, which were made by docking it at random sites. Another learned potential relaxed 48 more starts. DFT relaxed 2 of the proposed structures.", "known_errors": ["Against 9 binding energies of H, O and small molecules on Ru, Rh and Ir, derived from measurements, the mean absolute error was 0.33 eV (29% of the mean size) in rev-vdW-DF2, 0.49 (43%) in r²SCAN+rVV10, 0.33 (29%) in optB88-vdW and 0.29 (25%) in RPBE. In rev-vdW-DF2, all of them were too strong. RPBE's error is mostly that of NH₃ and two alkanes, which it binds too weakly or not at all. In rev-vdW-DF2, 7 differences between them of over 0.2 eV (0.61 on average) were 25% off, and 100% had the right sign. So rev-vdW-DF2 missed our pass mark (0.2 eV and 25%, with differences under 50% off and 85% right in sign). Trends between faces are barely tested. No measured case had a halogen, a precursor or a large ligand, or was on Mo or a compound.", "A random 75 early fragments were searched again, about three times as hard and from another seed. In rev-vdW-DF2 that found a state over 0.1 eV lower (3% of a mean formation energy) in 6 of them, by at most 0.8 eV. The larger ones among them had had about 50 to 65 starts on PET-MAD, where later ones have 112."], "adsorption_energy_eV": {"reaction": "F(g) → F*", "unpaired_electrons_in_the_gas": 1, "rev-vdW-DF2": -5.81, "r²SCAN+rVV10": -5.81, "optB88-vdW": -5.79, "RPBE": -5.36, "range": "0.45 eV, 8% of their mean size (0.02 eV without RPBE)", "signs": "agree"}, "formation_energy_eV": {"reaction": "HF(g) → F* + 0.5 H2(g)", "rev-vdW-DF2": -1.92, "r²SCAN+rVV10": -2.14, "optB88-vdW": -2.0, "RPBE": -1.68, "range": "0.46 eV, 24% of their mean size (0.22 eV without RPBE)", "signs": "agree"}, "desorption": {"about": "Whole, by detailed balance with an ideal gas, assuming that every collision sticks with no barrier, on 15 sites a nm². It may react sooner. The adsorbate's atoms vibrate harmonically on a rigid slab, with imaginary modes and those under 50 cm⁻¹ raised to that, which understates the entropy of what is loosely bound.", "°C": [200, 300, 400], "rev-vdW-DF2_zero_point_change_on_adsorbing_eV": 0.05, "free_energy_of_adsorption_at_10_Pa_eV": {"rev-vdW-DF2": [-4.79, -4.58, -4.37], "r²SCAN+rVV10": [-4.79, -4.58, -4.37], "optB88-vdW": [-4.77, -4.56, -4.35], "RPBE": [-4.34, -4.13, -3.92]}, "log10_rate_constant_per_s": {"rev-vdW-DF2": [-46.7, -36.0, -28.5], "r²SCAN+rVV10": [-46.7, -36.0, -28.5], "optB88-vdW": [-46.6, -35.9, -28.4], "RPBE": [-41.9, -32.1, -25.1], "range": [4.8, 3.9, 3.4], "range_without_RPBE": [0.1, 0.1, 0.1]}}, "in_rev-vdW-DF2": {"bonded": "F to 2 Mo", "bonds_to_the_slab_Å": {"F1–Mo(s)": [2.1, 2.11]}, "bader_charge_e": -0.71, "work_function_eV": {"clean": 4.45, "with_it": 4.62}, "d_band_centre_of_the_bonded_atoms_when_clean_eV": -0.15, "largest_move_of_a_slab_atom_Å": 0.11, "wavenumbers_cm-1": "122 234 412", "poses_and_their_eV_above_it_on_the_structures_mesh": [["F to 2 Mo", 0.0], ["F to 3 Mo", 0.75]], "structure_Å": "F1 0.00 0.00 1.64; Mo(s) -1.16 0.85 0.09; Mo(s) 0.85 -1.10 0.06"}, "run_times": ["a search for a fragment's poses with the learned potential PET-MAD (67 atoms): 35 s on 16 vCPUs (AMD EPYC).", "relaxations with a learned potential, and not DFT (67 atoms): 4 s on one shared H100.", "rev-vdW-DF2 relaxation of a slab, 3 runs (66 to 67 atoms): 29 to 63 s each on 16 vCPUs (AMD EPYC).", "rev-vdW-DF2 single point on a slab, with a search for lower electronic states, 3 runs (66 to 67 atoms): 15 to 291 s each on 16 vCPUs (AMD EPYC).", "r²SCAN+rVV10 single point on a slab, with a search for lower electronic states, 2 runs (66 to 67 atoms): 109 to 122 s each on 16 vCPUs (AMD EPYC).", "optB88-vdW single point on a slab, with a search for lower electronic states, 2 runs (66 to 67 atoms): 31 to 95 s each on 16 vCPUs (AMD EPYC, Intel Xeon).", "RPBE single point on a slab, with a search for lower electronic states, 2 runs (66 to 67 atoms): 29 to 37 s each on 16 vCPUs (AMD EPYC).", "rev-vdW-DF2 force constants of an adsorbate by finite differences in the DFT code (67 atoms): 75 s on 16 vCPUs (AMD EPYC)."]}